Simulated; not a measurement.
{"formula": "Ta4Nb2In3C3", "space_group": "C2/c", "property": "Bader charges", "method": {"name": "r²SCAN, with Bader's analysis of the density", "program": "our DFT code", "known_error": "In our tests on over 100 crystals, our DFT code's and VASP's mean charges of an element differed by 0.01 e in the median, and by about 0.3 e at most, in perchlorates, where our DFT code's match a calculation with all the electrons."}, "notes": ["A Bader charge is not an oxidation state: in a salt it's usually smaller, and in an alloy it also counts how the atoms share the space.", "Our own script averages the atoms' charges, and gives any maximum of the density on a bond between two like atoms of a non-metal or metalloid to those atoms.", "Electrons between the atoms, as in an electride, count as an atom's unless the density has a maximum there.", "The values leave out spin–orbit coupling."], "structure": {"cell": {"a": 9.48, "b": 5.473, "c": 14.787, "beta": 102.33}, "sites": [["Ta", "8f", 0.1108, 0.0856, 0.0826], ["Ta", "8f", 0.2236, 0.0821, 0.4174], ["Nb", "8f", 0.0541, 0.4178, 0.9159], ["In", "4e", 0, 0.9185, 0.25], ["In", "8f", 0.1678, 0.4157, 0.2506], ["C", "4c", 0.25, 0.25, 0], ["C", "8f", 0.0846, 0.2465, 0.5]], "relaxed_in": "r²SCAN", "starting_structure": "a calculated one from the Open Quantum Materials Database"}, "values": {"mean_charges_e": {"Ta": 1.27, "Nb": 1.19, "In": -0.51, "C": -1.98}, "mean_basin_volumes_Å3": {"Ta": 14.6, "Nb": 14.2, "In": 22.3, "C": 11.2}}, "ground_state": {"method": "r²SCAN", "program": "our DFT code", "energy_above_hull_meV_per_atom": 35, "magnetic_order": "none"}, "run_times": {"this_property": ["Our DFT code, r²SCAN single point with Bader charges (24 atoms, 243 k-points): 39 s on 16 vCPUs (Intel Xeon)."]}}